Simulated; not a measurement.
{"formula": "RuIBr2", "space_group": "Amm2", "property": "Bader charges", "method": {"name": "r²SCAN+rVV10, with Bader's analysis of the density", "program": "our DFT code", "known_error": "In our tests on over 100 crystals, our DFT code's and VASP's mean charges of an element differed by 0.01 e in the median, and by about 0.3 e at most, in perchlorates, where our DFT code's match a calculation with all the electrons."}, "notes": ["Sites are numbered by element in the order of the structure's list, and are given only where an element's atoms differ by 0.05 e or more.", "A Bader charge is not an oxidation state: in a salt it's usually smaller, and in an alloy it also counts how the atoms share the space.", "Our own script averages the atoms' charges, and gives any maximum of the density on a bond between two like atoms of a non-metal or metalloid to those atoms.", "Electrons between the atoms, as in an electride, count as an atom's unless the density has a maximum there.", "The values leave out spin–orbit coupling."], "caution": "The crystal's structure or ground state is in some doubt; see the notes after the results.", "structure": {"cell": {"a": 5.93, "b": 11.784, "c": 6.662}, "sites": [["Ru", "4c", 0.2294, 0, 0], ["I", "4d", 0, 0.1637, 0.1722], ["Br", "2a", 0, 0, 0.6896], ["Br", "2b", 0.5, 0, 0.2942], ["Br", "4e", 0.5, 0.1449, 0.8461]], "relaxed_in": "r²SCAN+rVV10", "starting_structure": "a calculated one from the Open Quantum Materials Database"}, "values": {"mean_charges_e": {"Ru": 0.7, "I": -0.04, "Br": -0.33}, "charges_of_unlike_sites_e": {"Br1": -0.28, "Br2": -0.33, "Br3": -0.35}, "mean_basin_volumes_Å3": {"Ru": 14.6, "I": 37.5, "Br": 32.2}}, "ground_state": {"method": "r²SCAN+rVV10", "program": "our DFT code", "energy_above_hull_meV_per_atom": 6, "magnetic_order": "none"}, "notes_on_the_results": {"notes": ["The remaining notes are on the crystal's structure and ground state.", "In our runs, under 1% of the halogen-rich crystals that began from a measured structure were metals without moments. So the real crystal may distort, split its valences or take moments, and have a gap, though HSE06 seldom opened one in such a metal's own structure.", "Spin–orbit coupling takes the ground state's density of states at the Fermi level from 0.34 to 0.00 per eV per atom."]}, "run_times": {"this_property": ["Our DFT code, r²SCAN+rVV10 single point with Bader charges (8 atoms, 360 k-points): 75 s on 4 vCPUs (Intel Xeon)."]}}